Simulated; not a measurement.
{"formula": "Sr3SnO", "space_group": "Pm-3m", "property": "relaxed structure and formation energy", "method": {"name": "r²SCAN+rVV10", "program": "dft", "known_error": "On compounds with a large volume per atom in our tests, it missed measured formation enthalpies by 0.06 eV per atom and volumes by 1.7% on average."}, "notes": ["A learned potential took the relaxation's first steps, and DFT finished it. No distortion of lower symmetry was looked for, except any that an order of spins or orbitals brings, so the crystal may be unstable against one.", "The values with spin–orbit coupling rest on a further run, with no atom moved. All the others leave it out.", "The hull is built from a list of measured and predicted phases of these elements, in the same method. Most of those were relaxed by a learned potential and then loosely by DFT, which in a few left the potential's cell as it was.", "Our list of phases has no other structure of this formula, so none was compared.", "The relaxed crystal is itself among the listed phases, one from the Materials Project."], "caution": "Some of these results are doubtful; see the notes after them.", "structure": {"cell": {"a": 5.122}, "sites": [["Sr", "3c", 0, 0.5, 0.5], ["Sn", "1a", 0, 0, 0], ["O", "1b", 0.5, 0.5, 0.5]], "relaxed_in": "r²SCAN+rVV10", "before_relaxation": {"source": "a calculated one from the Materials Project", "space_group": "Pm-3m", "cell": {"a": 5.152}, "sites": [["Sr", "3c", 0, 0.5, 0.5], ["Sn", "1a", 0, 0, 0], ["O", "1b", 0.5, 0.5, 0.5]]}}, "values": {"formation_energy_eV_per_atom": -1.744, "energy_above_hull_meV_per_atom": 0, "cohesive_energy_eV_per_atom": 4.17, "band_gap_eV": 0.0, "states_at_fermi_level_per_eV_per_atom": 0.003, "unenhanced_sommerfeld_coefficient_mJ_per_K2_per_mol_of_atoms": 0.008, "density_g_per_cm3": 4.91, "volume_Å3_per_atom": 26.88, "magnetic_order": "none", "formation_energy_with_spin_orbit_eV_per_atom": -1.745, "band_gap_with_spin_orbit_eV": 0.0, "states_at_fermi_level_with_spin_orbit_per_eV_per_atom": 0.003, "dimensions_of_bonding": 3, "is_polar": false, "nearest_neighbours_Å": {"Sr–O": 2.56, "Sr–Sn": 3.62}, "neighbours": {"Sr": "2 O at 2.56 Å (180° apart), 8 Sr at 3.62 Å and 4 Sn at 3.62 Å", "Sn": "12 Sr at 3.62 Å [cuboctahedron]", "O": "6 Sr at 2.56 Å [OSr₆ octahedron]"}, "lowest_mixture_of_other_formulas": [{"formula": "Sr2Sn", "space_group": "Pnma", "share_of_atoms": 0.6, "formation_energy_eV_per_atom": -0.77, "structure_is_from": "the Materials Project"}, {"formula": "SrO", "space_group": "Fm-3m", "share_of_atoms": 0.4, "formation_energy_eV_per_atom": -3.043, "structure_is_from": "the Materials Project"}], "energy_above_that_mixture_meV_per_atom": -65}, "measured": ["The measured isomer shift of its Sn atoms is 1.82 mm/s, against BaSnO₃, at 300 K, by Mössbauer spectroscopy, on a powder (Ikeda et al., arXiv:1911.12934, 2019).", "The measured binding energy of the core level of its Sn atoms is 483.87 eV, for the 3d5/2 line, counted from the Fermi level, by x-ray photoelectron spectroscopy, on a film (Huang et al., arXiv:1909.12270, 2019).", "Measured: density 4.78 g/cm³ (perovskite type)."], "notes_on_the_results": {"notes": ["The states at the Fermi level are averaged over about 0.1 eV. The mesh of k-points doesn't resolve so few, so they and the Sommerfeld coefficient are only rough.", "The formation energy is relative to fcc Sr (ferromagnetic in r²SCAN+rVV10, unlike the real metal; the moments lower it by about 8 meV per atom), grey Sn and O₂ molecules.", "No moments survive from a start with parallel spins.", "Any gap is under 0.05 eV, as the valence and conduction bands touch or nearly do. They are at most 0.01 eV apart.", "With spin–orbit coupling it has no gap, as the valence and conduction bands touch.", "Its bands, in r²SCAN+rVV10, touch or overlap only slightly, and that functional can close a real gap."]}, "run_times": {"relaxation_and_ground_state": ["r²SCAN+rVV10 single point, 4 runs (5 atoms): from 2 s (256 k-points, light settings) to 9 s (5×5×5 k-mesh, spin-polarised) on 4 vCPUs (AMD EPYC), summing to 25 s.", "r²SCAN+rVV10 relaxation (5 atoms, 7×7×7 k-mesh, 4 steps): 14 s on 4 vCPUs (AMD EPYC).", "r²SCAN+rVV10 single point with band energies, 3 runs (5 atoms, 500 k-points): from 4 s (bands at 2 k-points) to 25 s (bands at 204 k-points) on 4 vCPUs, summing to 37 s.", "r²SCAN+rVV10 single point with density of states (5 atoms, 128 k-points, 1,024-point k-mesh for the density of states): 13 s on 4 vCPUs (Intel Xeon).", "r²SCAN+rVV10+SOC single point with density of states (5 atoms, 128 k-points, 1,024-point k-mesh for the density of states): 13 s on 16 vCPUs (AMD EPYC).", "r²SCAN+rVV10+SOC single point with band energies (5 atoms, 128 k-points, bands at 7 k-points): 15 s on 4 vCPUs (AMD EPYC).", "r²SCAN+rVV10+SOC single point with band energies (5 atoms, 128 k-points, with a search for the band edges): 15 s on 16 vCPUs (AMD EPYC).", "Together these used 14 vCPU-minutes."]}}